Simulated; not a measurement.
{"formula": "Hf2Ru5GeB2", "space_group": "P4/mbm", "property": "plasma frequency and Fermi velocity", "method": {"name": "r²SCAN", "program": "The DFT code and BoltzTraP2 26.3.1", "known_error": "In our tests on 28 metals, its plasma frequencies missed the measured ones by 13% in the median and were mostly too high, most of all in the magnets Fe and FeSn, at 1.7 and 2.6 times the measured."}, "notes": ["BoltzTraP2 interpolated the bands from 220 irreducible k-points. The sums over the Fermi surface are at 300 K, without spin–orbit coupling. The plasma frequency is Drude's, unscreened. All electrons are taken to have one mean free path λ, which isn't calculated. Correlations that make electrons heavier are left out."], "values": {"plasma_frequency_eV": 3.39, "rms_fermi_velocity_1e5_m_per_s": 4.16, "resistivity_times_mean_free_path_1e-16_ohm_m2": 20.0, "lowest_plasma_frequency_eV": 2.21, "highest_plasma_frequency_eV": 4.98, "resistivity_times_mean_free_path_along_best_axis_1e-16_ohm_m2": 10.5, "resistivity_times_mean_free_path_along_worst_axis_1e-16_ohm_m2": 36.4}, "structure": {"cell": {"a": 9.294, "c": 3.044}, "sites": [["Hf", "4g", 0.1751, 0.6751, 0], ["Ru", "2c", 0, 0.5, 0.5], ["Ru", "8j", 0.0698, 0.2138, 0.5], ["Ge", "2a", 0, 0, 0], ["B", "4g", 0.3762, 0.8762, 0]], "relaxed_in": "r²SCAN", "starting_structure": "a calculated one from the Alexandria database"}, "ground_state": {"method": "r²SCAN", "program": "dft", "energy_above_hull_meV_per_atom": 0, "magnetic_order": "none"}, "notes_on_the_results": {"notes": ["The plasma frequency is 2.21 eV in the ab plane and 4.98 along c, with a root mean square of 3.39. On their own k-mesh, these sums have 0.34 states per eV and atom at the Fermi level.", "The resistivity times λ is 36.4 × 10⁻¹⁶ Ω m² in the ab plane and 10.5 along c, with a harmonic mean of 20.0."]}, "run_times": {"this_property": ["r²SCAN single point with band energies, 5 runs (20 atoms, 162 k-points): from 20 s (bands at 45 k-points) to 69 s (bands at 320 k-points) on 16 vCPUs (Intel Xeon), summing to 3.9 min.", "BoltzTraP2, band interpolation and Boltzmann transport, 3 runs (20 atoms): from 3 s (10 bands, 45 irreducible k-points) to 3 s (9 bands, 220 irreducible k-points) on 4 vCPUs (AMD EPYC), summing to 9 s.", "Together these used 63 vCPU-minutes."]}}